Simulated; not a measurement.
{"formula": "Sr8P5F", "space_group": "I-4", "property": "orbital make-up of the electronic states", "method": {"name": "r²SCAN+rVV10, with Löwdin's projections of the states", "program": "our DFT code", "known_error": "In our tests on 61 crystals, our DFT code and VASP agreed within 0.05 eV on a centre and 1 point on a share nine times in ten, but another choice of orbitals often changes a share by 10 to 60% of itself, and typically moves a centre by 0.1 eV, or by 0.3 for an early metal's d and 0.7 for a metal's p."}, "notes": ["Our DFT code projects the states on free atoms' orbitals, made orthogonal by Löwdin's method, and our own script averages over energy, so counts and shares are approximate.", "A shell's centre is the mean energy of the middle 80% of its filled states, over all its element's atoms, and its marks are the means around their 10% and 90% points. Its count includes its share of the bonds, so a formally empty shell has one too.", "What a shell has below the lowest energy that is counted, as in the 2s bands of N, O and F, is left out, so its count can be short.", "Energies are from the valence-band top, and states are counted down to −12 eV. A shell may have gaps between its marks, so its centre is a mean and needn't be a level. Weight in a distant band can pull a mark far out, and the centre too.", "The shares of the highest filled and the lowest empty state are means over any states that are degenerate with them. Those within 0.3 eV can differ, since a flatter band nearby can outweigh that state.", "The rest of the states lies in shells that aren't named, such as most elements' outer s, or in no orbital, as between the atoms. At the lowest empty state it is so large that the named shells are a poor description. Most metals' empty p shells aren't projected on, so their neighbours' counts and shares take in part of that weight.", "The empty d shell of Sr is projected on for the shares, and not for the counts.", "The d shell of Sr is wide enough to take in part of the neighbours' states, so its weight in the filled states can be too high.", "The remaining notes are on the crystal's structure and ground state.", "The gap in r²SCAN+rVV10 is typically 20 to 30% too narrow, by our tests."], "values": {"filled_shells": {"P 3p": {"electrons_per_atom": 4.9, "centre_eV": -1.14, "lower_mark_eV": -2.1, "upper_mark_eV": -0.4}, "F 2p": {"electrons_per_atom": 5.8, "centre_eV": -5.49, "lower_mark_eV": -5.5, "upper_mark_eV": -5.4}}, "shares_within_0.3_eV_of_the_valence_band_top_percent": {"P 3p": 76, "Sr 4d": 20, "the rest": 4}, "shares_within_0.3_eV_of_the_conduction_band_bottom_percent": {"Sr 4d": 63, "P 3p": 4, "the rest": 33}, "shares_of_the_highest_filled_state_percent": {"P 3p": 81, "Sr 4d": 15, "F 2p": 1, "the rest": 3}, "shares_of_the_lowest_empty_state_percent": {"Sr 4d": 54, "P 3p": 1, "the rest": 45}}, "structure": {"cell": {"a": 9.104, "c": 9.268}, "sites": [["Sr", "8g", 0.0632, 0.1873, 0.3035], ["Sr", "8g", 0.0734, 0.311, 0.9264], ["P", "2a", 0, 0, 0], ["P", "8g", 0.1309, 0.2501, 0.6169], ["F", "2c", 0, 0.5, 0.25]], "relaxed_in": "r²SCAN+rVV10", "starting_structure": "a calculated one from the Alexandria database"}, "ground_state": {"method": "r²SCAN+rVV10", "program": "our DFT code", "energy_above_hull_meV_per_atom": 49, "magnetic_order": "none"}, "run_times": {"this_property": ["Our DFT code, r²SCAN+rVV10 single point with density of states, 2 runs (14 atoms, 4×4×4 k-mesh, 9×9×9 k-mesh for the density of states): 46 to 56 s each on 16 vCPUs (AMD EPYC).", "Of these, the runs added for the analysis of the shells (methods run: r²SCAN+rVV10) used 15 vCPU-minutes.", "Of these, the runs added for the analysis of the band edges (methods run: r²SCAN+rVV10) used 12 vCPU-minutes.", "A calculation may also rest on runs that weren't added for it."]}}